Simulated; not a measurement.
{"material": "Ni₂Ga₃ on H-terminated diamond(001)", "family": "contacts to diamond", "design": {"semiconductor": "diamond", "face": "(001)", "contact": "Ni2Ga3", "termination": "H"}, "name": "Ni₂Ga₃ on H-terminated diamond(001)", "semiconductor": "diamond", "semiconductor_face": "(001)", "contact": "Ni2Ga3", "contact_structure": "relaxed from COD 7221118", "contact_space_group": "P-3m1", "spin": "none, so any magnetic order is left out", "terminating_element": "H", "segregated_element": null, "method": "Periodic cells of alternating semiconductor and contact, each with two interfaces and its own orientation of the contact, which takes the strain. The learned potential PET-MAD chose each cell's endings and arrangement. Our DFT code then relaxed all but the semiconductor's middle in r²SCAN (PAW, 480 eV). A barrier joins r²SCAN's Fermi level to the bulk's HSE06 band edges through the electrostatic potential in that middle, with spin–orbit coupling in the valence edge. It and the interface energy are means of the cell's two interfaces. The interface energy is against the bulk semiconductor and the strained contact, whose strain energy is the learned potential's, at the chemical potentials given, which are in the middle of any range that is left free, and against the pure element for any added atoms. That with no reservoir has each cell at the potentials that favour it least, of those that the two crystals allow. A relaxation has settled once its forces are under 0.12 eV/Å and the next step promises under 0.03 eV, or once they are under 0.35 eV/Å and two steps have gained under 0.03 eV.", "check_against_measurements": {"summary": "This method failed its comparison with measurements on such contacts. Against published hole barriers of 38 contacts on bare or terminated diamond, it was 0.62 eV off (root mean square), and 0.31 eV too high on average. The difference between two contacts or terminations was 0.66 eV off, which ties with the 0.67 eV of predicting none. Compounds and interface energies are unchecked. That comparison came before terminated faces were made to keep their order, and a rerun of most of those cases was no better. The calculated gap is 5.30 eV, against a measured 5.47 (as quoted by Baumann and Nemanich, Journal of Applied Physics 83, 2072, 1998). So these values are this method's, and aren't known to be a real contact's.", "properties": {}}, "notes": ["with one cell, the barrier is that of the arrangement found, and another search could give a different one", "every interface is clean and at 0 K; the search lets the outer 3 to 4 Å of each crystal mix, which for a reactive metal can take up most or all of the contact, as that may be only 11 Å thick", "the search is short and can miss the lowest arrangement, and the barriers have no image lowering or band bending", "the k-mesh is shifted to leave out the zone's centre, so states at a band's very edge aren't sampled; a negative barrier means that the Fermi level lies in the band, and its size is rough", "VASP supplied the band edges' small steps from the k-mesh to the true extrema, and the spin–orbit shift", "each face has one terminating atom for each of its outer atoms, and the search favoured arrangements that keep that layer on it under the contact"], "caution": "Some of these results are doubtful; see the notes after them.", "electron_barrier_eV": 4.89, "hole_barrier_eV": 0.41, "hse06_band_gap_eV": 5.3, "interface_energy_J_per_m2": 1.52, "interface_energy_with_no_reservoir_J_per_m2": 1.67, "values_are": "means over the cells", "cells_without_a_result": 0, "barrier_standard_error_eV": 0.14, "barrier_standard_error_is": "from the 0.14 eV by which such a contact's cells usually scatter", "chemical_potentials_against_the_elements_eV": {"C": 0.0, "Ni": -0.53, "Ga": -0.35}, "cells": [{"contact_face": "(10-10)", "contact_strains_percent": [3.9, -6.1], "area_angstrom2": 38.0, "formula": "C132H12Ga26Ni16", "electron_barrier_eV": 4.89, "hole_barrier_eV": 0.41, "interface_energy_J_per_m2": 1.52, "k_mesh": [6, 4, 1], "largest_force_eV_per_angstrom": 0.277, "relaxation_settled": true, "thickest_mixed_layer_angstrom": 0.0, "contact_atoms": 42, "contact_atoms_over_3.6_angstrom_from_the_semiconductors": 42, "structure_from_the_learned_potential": {"lattice_angstrom": [[5.035, 0.0, 0.0], [0.0, 7.553, 0.0], [-0.705, -1.968, 39.904]], "species": ["Ga", "Ga", "Ni", "Ni", "Ga", "Ga", "Ni", "Ni", "Ga", "Ga", "H", "H", "H", "H", "H", "H", "C", "C", "C", "C", "C", "C", "C", "C", "C", "C", "C", "C", "C", "C", "C", "C", "C", "C", "C", "C", "C", "C", "C", "C", "C", "C", "C", "C", "C", "C", "C", "C", "C", "C", "C", "C", "C", "C", "C", "C", "C", "C", "C", "C", "C", "C", "C", "C", "C", "C", "C", "C", "C", "C", "C", "C", "C", "C", "C", "C", "C", "C", "C", "C", "C", "C", "C", "C", "C", "C", "C", "C", "C", "C", "C", "C", "C", "C", "C", "C", "C", "C", "C", "C", "C", "C", "C", "C", "C", "C", "C", "C", "C", "C", "C", "C", "C", "C", "C", "C", "C", "C", "C", "C", "C", "C", "C", "C", "C", "C", "C", "C", "C", "C", "C", "C", "C", "C", "C", "C", "C", "C", "C", "C", "C", "C", "C", "C", "C", "C", "C", "C", "H", "H", "H", "H", "H", "H", "Ga", "Ga", "Ni", "Ga", "Ni", "Ga", "Ni", "Ni", "Ga", "Ga", "Ga", "Ga", "Ga", "Ga", "Ni", "Ni", "Ni", "Ni", "Ga", "Ga", "Ga", "Ga", "Ga", "Ga", "Ni", "Ni", "Ni", "Ni", "Ga", "Ga", "Ga", "Ga"], "cartesian_positions_angstrom": [[1.192, 6.643, -14.853], [1.19, 2.864, -14.847], [3.736, 2.866, -14.71], [3.734, 6.644, -14.707], [-0.22, 4.758, -13.592], [-0.22, 0.975, -13.587], [2.27, 4.758, -13.579], [2.272, 0.974, -13.572], [2.584, 2.869, -12.306], [2.533, 6.638, -12.282], [3.779, 1.272, -9.829], [1.24, 3.767, -9.823], [3.783, 3.761, -9.829], [1.258, 1.261, -9.828], [3.801, 6.295, -9.812], [1.257, 6.296, -9.817], [4.227, 1.262, -8.831], [0.806, 3.772, -8.821], [4.226, 3.774, -8.828], [0.816, 1.262, -8.83], [4.237, 6.29, -8.807], [0.817, 6.292, -8.816], [3.872, 7.557, -8.014], [1.167, 2.518, -8.013], [1.168, 7.556, -8.011], [3.874, 2.519, -8.016], [1.164, 5.03, -8.009], [3.876, 5.028, -8.011], [2.522, 7.544, -7.205], [2.521, 5.03, -7.207], [2.519, 2.514, -7.206], [5.036, 7.559, -7.021], [0.004, 2.519, -7.025], [0.001, 5.04, -7.021], [2.51, 6.29, -6.28], [2.518, 3.773, -6.279], [2.517, 1.249, -6.281], [-0.005, 1.263, -6.171], [-0.001, 3.778, -6.174], [0.001, 6.3, -6.172], [1.27, 1.256, -5.337], [3.76, 1.254, -5.333], [3.758, 6.291, -5.339], [3.761, 3.775, -5.337], [1.271, 6.29, -5.332], [1.273, 3.772, -5.336], [3.763, 7.548, -4.446], [3.764, 5.032, -4.449], [3.762, 2.516, -4.45], [1.272, 2.513, -4.448], [1.275, 5.03, -4.448], [1.27, 7.55, -4.446], [2.518, 0.0, -3.561], [2.518, 2.518, -3.561], [2.518, 5.036, -3.561], [0.0, 0.0, -3.561], [0.0, 2.518, -3.561], [0.0, 5.036, -3.561], [2.518, 1.259, -2.67], [2.518, 3.777, -2.67], [2.518, 6.294, -2.67], [0.0, 1.259, -2.67], [0.0, 3.777, -2.67], [5.036, 6.294, -2.67], [3.777, 6.294, -1.78], [3.777, 1.259, -1.78], [3.777, 3.777, -1.78], [1.259, 6.294, -1.78], [1.259, 1.259, -1.78], [1.259, 3.777, -1.78], [3.777, 7.553, -0.89], [3.777, 2.518, -0.89], [3.777, 5.036, -0.89], [1.259, 7.553, -0.89], [1.259, 2.518, -0.89], [1.259, 5.036, -0.89], [0.0, 5.036, 0.0], [0.0, 0.0, 0.0], [0.0, 2.518, 0.0], [2.518, 5.036, 0.0], [2.518, 0.0, 0.0], [2.518, 2.518, 0.0], [0.0, 6.294, 0.89], [0.0, 1.259, 0.89], [0.0, 3.777, 0.89], [2.518, 6.294, 0.89], [2.518, 1.259, 0.89], [2.518, 3.777, 0.89], [1.259, 3.777, 1.78], [1.259, 6.294, 1.78], [1.259, 1.259, 1.78], [3.777, 3.777, 1.78], [3.777, 6.294, 1.78], [3.777, 1.259, 1.78], [1.259, 5.036, 2.67], [1.259, 7.553, 2.67], [1.259, 2.518, 2.67], [3.777, 5.036, 2.67], [3.777, 7.553, 2.67], [3.777, 2.518, 2.67], [2.518, 2.518, 3.561], [2.518, 5.036, 3.561], [2.518, 0.0, 3.561], [5.036, 2.518, 3.561], [5.036, 5.036, 3.561], [5.036, 0.0, 3.561], [2.519, 1.259, 4.443], [2.517, 3.776, 4.443], [2.517, 6.294, 4.442], [5.037, 3.777, 4.455], [5.037, 1.258, 4.457], [5.033, 6.294, 4.455], [1.276, 1.256, 5.339], [1.274, 3.776, 5.339], [3.763, 3.783, 5.335], [1.272, 6.294, 5.333], [3.763, 1.26, 5.337], [3.76, 6.294, 5.335], [3.764, -0.0, 6.221], [1.271, 2.517, 6.226], [1.272, 7.548, 6.226], [1.28, 5.036, 6.224], [3.766, 5.038, 6.226], [3.759, 2.521, 6.22], [0.005, 5.04, 7.062], [5.034, -0.002, 7.065], [5.029, 2.518, 7.062], [2.519, -0.004, 7.164], [2.516, 2.517, 7.17], [2.524, 5.043, 7.171], [5.039, 6.294, 7.919], [5.035, 3.78, 7.912], [5.032, 1.26, 7.913], [2.52, 6.298, 8.101], [2.514, 3.782, 8.092], [2.512, 1.253, 8.093], [1.166, 6.288, 8.908], [1.161, 3.777, 8.904], [3.875, 6.297, 8.912], [3.87, 3.78, 8.901], [1.157, 1.254, 8.906], [3.867, 1.265, 8.902], [0.807, 5.032, 9.718], [0.801, 7.546, 9.713], [4.226, 2.522, 9.713], [4.221, 7.564, 9.716], [4.227, 5.034, 9.718], [0.81, 2.516, 9.717], [1.239, 5.03, 10.722], [3.786, 2.521, 10.712], [1.234, -0.001, 10.717], [3.784, 0.015, 10.719], [3.794, 5.037, 10.724], [1.248, 2.516, 10.718], [2.581, 4.683, 13.191], [2.584, 0.898, 13.201], [2.872, 2.792, 14.468], [0.325, 2.789, 14.484], [2.874, 6.564, 14.477], [0.326, 6.564, 14.486], [1.405, 0.901, 15.607], [1.406, 4.676, 15.608], [3.952, 4.675, 15.752], [3.953, 0.9, 15.753], [2.159, 2.787, 16.841], [2.157, 6.564, 16.842], [0.38, 0.9, 17.962], [0.38, 4.676, 17.961], [2.93, 0.9, 18.076], [2.93, 4.676, 18.076], [1.455, 2.787, 19.19], [1.455, 6.564, 19.188], [4.015, 2.787, 19.277], [4.015, 6.563, 19.276], [2.217, 4.675, 20.403], [2.218, 0.899, 20.404], [0.423, 2.788, 21.531], [0.423, 6.564, 21.53], [2.982, 2.787, 21.617], [2.982, 6.564, 21.616], [1.506, 4.676, 22.73], [1.507, 0.898, 22.731], [4.057, 4.676, 22.844], [4.058, 0.898, 22.844], [2.276, 6.563, 23.962], [2.276, 2.786, 23.962]]}, "structure_relaxed_in_r2scan": {"lattice_angstrom": [[5.035, 0.0, 0.0], [0.0, 7.553, 0.0], [-0.664, -1.957, 39.947]], "species": ["Ga", "Ga", "Ni", "Ni", "Ga", "Ga", "Ni", "Ni", "Ga", "Ga", "H", "H", "H", "H", "H", "H", "C", "C", "C", "C", "C", "C", "C", "C", "C", "C", "C", "C", "C", "C", "C", "C", "C", "C", "C", "C", "C", "C", "C", "C", "C", "C", "C", "C", "C", "C", "C", "C", "C", "C", "C", "C", "C", "C", "C", "C", "C", "C", "C", "C", "C", "C", "C", "C", "C", "C", "C", "C", "C", "C", "C", "C", "C", "C", "C", "C", "C", "C", "C", "C", "C", "C", "C", "C", "C", "C", "C", "C", "C", "C", "C", "C", "C", "C", "C", "C", "C", "C", "C", "C", "C", "C", "C", "C", "C", "C", "C", "C", "C", "C", "C", "C", "C", "C", "C", "C", "C", "C", "C", "C", "C", "C", "C", "C", "C", "C", "C", "C", "C", "C", "C", "C", "C", "C", "C", "C", "C", "C", "C", "C", "C", "C", "C", "C", "C", "C", "C", "C", "H", "H", "H", "H", "H", "H", "Ga", "Ga", "Ni", "Ga", "Ni", "Ga", "Ni", "Ni", "Ga", "Ga", "Ga", "Ga", "Ga", "Ga", "Ni", "Ni", "Ni", "Ni", "Ga", "Ga", "Ga", "Ga", "Ga", "Ga", "Ni", "Ni", "Ni", "Ni", "Ga", "Ga", "Ga", "Ga"], "cartesian_positions_angstrom": [[1.166, 6.635, -14.914], [1.166, 2.859, -14.913], [3.711, 2.859, -14.762], [3.711, 6.635, -14.762], [-0.22, 4.748, -13.65], [-0.22, 0.97, -13.651], [2.256, 4.748, -13.609], [2.256, 0.97, -13.608], [2.626, 2.859, -12.41], [2.619, 6.635, -12.405], [3.792, 1.264, -9.83], [1.234, 3.777, -9.84], [3.791, 3.774, -9.828], [1.23, 1.262, -9.846], [3.806, 6.298, -9.836], [1.236, 6.297, -9.834], [4.221, 1.263, -8.826], [0.814, 3.777, -8.831], [4.224, 3.78, -8.825], [0.813, 1.26, -8.835], [4.228, 6.298, -8.824], [0.816, 6.296, -8.824], [3.866, 7.554, -8.018], [1.17, 2.518, -8.023], [1.175, 7.555, -8.021], [3.867, 2.521, -8.016], [1.171, 5.035, -8.022], [3.862, 5.039, -8.019], [2.52, 7.555, -7.211], [2.519, 5.036, -7.21], [2.516, 2.52, -7.213], [5.039, 7.553, -7.027], [0.001, 2.515, -7.027], [0.002, 5.034, -7.025], [2.52, 6.295, -6.284], [2.518, 3.776, -6.282], [2.518, 1.261, -6.282], [-0.002, 1.257, -6.18], [-0.003, 3.776, -6.178], [0.004, 6.295, -6.179], [1.268, 1.26, -5.339], [3.765, 1.258, -5.337], [3.767, 6.296, -5.338], [3.763, 3.779, -5.337], [1.275, 6.296, -5.338], [1.271, 3.779, -5.338], [3.761, 7.553, -4.45], [3.762, 5.037, -4.449], [3.762, 2.519, -4.451], [1.272, 2.519, -4.451], [1.273, 5.037, -4.449], [1.272, 7.555, -4.45], [2.518, 0.0, -3.561], [2.518, 2.518, -3.561], [2.518, 5.036, -3.561], [0.0, 0.0, -3.561], [0.0, 2.518, -3.561], [0.0, 5.036, -3.561], [2.518, 1.259, -2.67], [2.518, 3.777, -2.67], [2.518, 6.294, -2.67], [0.0, 1.259, -2.67], [0.0, 3.777, -2.67], [5.036, 6.294, -2.67], [3.777, 6.294, -1.78], [3.777, 1.259, -1.78], [3.777, 3.777, -1.78], [1.259, 6.294, -1.78], [1.259, 1.259, -1.78], [1.259, 3.777, -1.78], [3.777, 7.553, -0.89], [3.777, 2.518, -0.89], [3.777, 5.036, -0.89], [1.259, 7.553, -0.89], [1.259, 2.518, -0.89], [1.259, 5.036, -0.89], [0.0, 5.036, 0.0], [0.0, 0.0, 0.0], [0.0, 2.518, 0.0], [2.518, 5.036, 0.0], [2.518, 0.0, 0.0], [2.518, 2.518, 0.0], [0.0, 6.294, 0.89], [0.0, 1.259, 0.89], [0.0, 3.777, 0.89], [2.518, 6.294, 0.89], [2.518, 1.259, 0.89], [2.518, 3.777, 0.89], [1.259, 3.777, 1.78], [1.259, 6.294, 1.78], [1.259, 1.259, 1.78], [3.777, 3.777, 1.78], [3.777, 6.294, 1.78], [3.777, 1.259, 1.78], [1.259, 5.036, 2.67], [1.259, 7.553, 2.67], [1.259, 2.518, 2.67], [3.777, 5.036, 2.67], [3.777, 7.553, 2.67], [3.777, 2.518, 2.67], [2.518, 2.518, 3.561], [2.518, 5.036, 3.561], [2.518, 0.0, 3.561], [5.036, 2.518, 3.561], [5.036, 5.036, 3.561], [5.036, 0.0, 3.561], [2.518, 1.259, 4.448], [2.519, 3.777, 4.447], [2.519, 6.295, 4.448], [5.037, 3.776, 4.457], [5.035, 1.258, 4.459], [5.036, 6.294, 4.457], [1.276, 1.258, 5.343], [1.276, 3.779, 5.34], [3.762, 3.777, 5.341], [1.276, 6.296, 5.34], [3.76, 1.26, 5.342], [3.762, 6.292, 5.344], [3.762, -0.0, 6.23], [1.273, 2.52, 6.228], [1.273, 7.553, 6.23], [1.275, 5.037, 6.228], [3.764, 5.034, 6.233], [3.761, 2.518, 6.23], [0.003, 5.035, 7.068], [5.036, 0.0, 7.068], [5.036, 2.52, 7.067], [2.517, -0.0, 7.178], [2.516, 2.518, 7.175], [2.518, 5.038, 7.176], [5.035, 6.296, 7.915], [5.033, 3.776, 7.914], [5.036, 1.26, 7.914], [2.517, 6.296, 8.105], [2.517, 3.777, 8.103], [2.518, 1.26, 8.104], [1.17, 6.298, 8.911], [1.172, 3.777, 8.91], [3.868, 6.294, 8.914], [3.864, 3.777, 8.911], [1.17, 1.261, 8.911], [3.867, 1.258, 8.911], [0.81, 5.039, 9.713], [0.812, 7.557, 9.716], [4.221, 2.516, 9.72], [4.218, 7.554, 9.72], [4.225, 5.034, 9.718], [0.809, 2.52, 9.717], [1.234, 5.033, 10.724], [3.801, 2.516, 10.73], [1.233, -0.001, 10.727], [3.8, 0.001, 10.731], [3.807, 5.033, 10.73], [1.229, 2.522, 10.729], [2.498, 4.68, 13.299], [2.495, 0.902, 13.3], [2.857, 2.791, 14.501], [0.299, 2.79, 14.544], [2.858, 6.567, 14.503], [0.299, 6.567, 14.545], [1.403, 0.902, 15.654], [1.403, 4.679, 15.654], [3.947, 4.678, 15.807], [3.947, 0.902, 15.806], [2.175, 2.79, 16.859], [2.175, 6.567, 16.859], [0.387, 0.902, 18.009], [0.387, 4.678, 18.009], [2.927, 0.902, 18.096], [2.927, 4.678, 18.096], [1.454, 2.79, 19.21], [1.453, 6.567, 19.21], [4.012, 2.79, 19.3], [4.012, 6.567, 19.3], [2.225, 4.679, 20.418], [2.225, 0.902, 20.418], [0.438, 2.79, 21.536], [0.438, 6.567, 21.536], [2.996, 2.79, 21.626], [2.996, 6.567, 21.626], [1.523, 4.679, 22.742], [1.523, 0.902, 22.741], [4.063, 4.679, 22.828], [4.063, 0.902, 22.828], [2.274, 6.567, 23.979], [2.274, 2.79, 23.978]]}}], "notes_on_the_results": {"notes": ["at hole barriers under 0.59 eV the Fermi level is inside r²SCAN's own valence band, whose holes may hold the barrier up", "the search could add or remove atoms at the chemical potentials given, as if from a reservoir, and the interface energy includes what that gained; had the two crystals been their only source, with pure elements left over, the same cells would give 1.67 J/m², or less if those elements reacted in turn"]}, "run_times": ["structure search with the learned potential PET-MAD (186 atoms): 1,664 s on 16 vCPUs (AMD EPYC).", "r²SCAN relaxation in our DFT code (186 atoms): 367 s on 16 vCPUs (AMD EPYC).", "r²SCAN single point in our DFT code (186 atoms): 502 s on 16 vCPUs (AMD EPYC)."]}